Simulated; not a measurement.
{"material": "amorphous Zn₇₁In₂₉ oxide", "family": "amorphous oxide semiconductors", "design": {"base": "Zn", "second": "In", "second_percent": 29, "third": null, "third_percent": 0, "fourth": null, "fourth_percent": 0}, "nominal_atomic_percent": {"In": 13.52, "O": 53.38, "Zn": 33.1}, "method": "One cell of this glass, which learned potentials quenched from the melt and DFT then relaxed. One cell's values scatter about the glass's. Springs kept the hot anions from pairing. So fast a quench leaves more disorder than a real glass has, and the composition may really crystallise or unmix. VASP then calculated the cells in r²SCAN+rVV10 at one k-point, without spin. A cell counts as relaxed if no force is over 0.15 eV/Å. A learned potential proposes how the ions follow a strain or a field, and directions in which it slides are pinned. That can leave one cell's modulus a fifth too high. The moduli are Voigt's averages, an upper bound. Neighbours are counted within 1.32 times the cation's usual distance to its three nearest anions, and their means are over the cations. The mean bond length averages each kind of bond's median. The formation energy is from the elements' crystals and molecules, whose runs had their own cutoff and k-meshes, with no correction. The electrons' responses are plain r²SCAN's. ε∞ is from our DFT code, by perturbation theory on a 3×3×3 mesh, with the cells as VASP had relaxed them. The ions' part of κ is VASP's, with Born charges from a finite field at one k-point. The spectrum is VASP's, of independent electrons on a 3×3×3 mesh, with the empty bands raised by HSE06's shift. Tauc's line is fitted where α is 30,000 to 200,000 per cm, and no gap is given where it ends well below the cells' lowest transitions. The index is at 633 nm, from our DFT code's ε∞, with that spectrum's dispersion.", "check_against_measurements": {"summary": "Against measurements on dense films and bulk glasses of oxides and oxynitrides, this method's mean error, and its root-mean-square error in a change, were: density 1% low and 5% (45 cases); Young's modulus 18% low and 21% (29 cases); index 1% high and 3% (34 cases); dielectric constant κ 3% low and 37% (76 cases); Tauc gap 13% low and 23% (31 cases, and 1 with no value). Over amorphous materials of all sorts, they were 1% high and 2% for 50 bond lengths, and 1% high and 13% for 53 coordination numbers. No formation energy or thermal conductivity was compared. Those cases had ε∞ from VASP's finite field at one k-point, so the index and κ with our DFT code's ε∞ haven't been compared with measurements.", "properties": {"density": {"bar": "met", "least_change_taken_as_resolved": "12%"}, "Young's modulus": {"bar": "missed, with an error in a change of 21% (23% among films), against a bar of 11% and 64% for predicting no change", "least_change_taken_as_resolved": "26%"}, "refractive index": {"bar": "missed, with an error in a change of 4.1% among films, against a bar of 3.5% and 19% for predicting no change", "least_change_taken_as_resolved": "7%"}, "dielectric constant κ": {"bar": "missed, with an error in a change of 37% (45% among films), against a bar of 15% and 90% for predicting no change", "least_change_taken_as_resolved": "57%"}, "mean bond length": {"bar": "missed, with an error in a change of 2.7% among films, against a bar of 2% and 22% for predicting no change", "least_change_taken_as_resolved": "4%"}, "mean coordination number": {"bar": "missed, with an error in a change of 13% (15% among films), against a bar of 10% and 69% for predicting no change", "least_change_taken_as_resolved": "17%"}}}, "atoms_in_the_cell": {"In": 14, "O": 55, "Zn": 34}, "density_g_per_cm3": 6.128, "youngs_modulus_gpa": 106.596, "mean_coordination": 4.521, "mean_bond_length_angstrom": 2.042, "formation_energy_ev_per_atom": -1.617, "static_dielectric_constant": 14.087, "refractive_index": 2.256, "bulk_modulus_gpa": 113.394, "shear_modulus_gpa": 39.676, "electronic_dielectric_constant": 4.582, "hse06_gap_between_levels_at_gamma_ev": 2.127, "failures": [], "structure_from_the_learned_potential": {"cubic_cell_side_angstrom": 10.875, "positions_angstrom": {"In": [[9.401, 4.99, 2.414], [1.31, 7.945, 0.436], [5.828, 7.961, 8.419], [5.086, 0.312, 2.66], [10.831, 8.141, 8.359], [8.816, 7.509, 5.679], [5.788, 9.558, 5.674], [10.076, 1.685, 0.134], [4.018, 1.866, 10.718], [3.186, 6.725, 6.063], [10.098, 9.651, 2.915], [4.308, 7.507, 2.975], [1.614, 4.404, 1.296], [8.424, 10.868, 8.042]], "O": [[0.379, 4.701, 8.933], [6.803, 1.195, 8.931], [5.336, 6.336, 9.905], [6.738, 1.099, 3.763], [4.95, 6.041, 4.628], [5.49, 3.48, 10.514], [9.184, 3.099, 3.375], [6.792, 4.144, 2.166], [10.566, 8.301, 4.645], [3.509, 8.118, 1.088], [2.039, 10.217, 6.376], [4.416, 8.29, 6.694], [2.503, 3.312, 10.556], [6.149, 7.008, 2.121], [8.913, 10.607, 10.104], [4.443, 9.377, 9.107], [2.687, 7.881, 4.268], [8.134, 1.5, 6.461], [4.011, 3.105, 4.862], [1.009, 8.988, 2.148], [5.545, 3.678, 7.422], [3.537, 5.325, 7.719], [7.565, 7.725, 9.715], [1.748, 7.397, 7.522], [9.644, 6.654, 7.405], [8.533, 9.042, 1.773], [10.13, 0.278, 4.441], [8.437, 5.466, 0.517], [4.307, 2.215, 2.013], [6.942, 6.738, 6.96], [6.872, 3.829, 5.065], [6.738, 9.705, 7.523], [8.222, 4.254, 8.769], [10.532, 3.751, 0.777], [3.578, 5.226, 2.015], [2.967, 0.253, 3.393], [1.336, 3.121, 3.354], [2.038, 6.104, 10.657], [7.719, 9.155, 4.765], [2.798, 0.18, 0.352], [8.348, 6.37, 3.863], [9.814, 9.546, 7.194], [10.808, 0.66, 1.803], [10.176, 4.042, 5.859], [3.47, 1.104, 8.735], [10.342, 7.435, 10.318], [5.547, 0.043, 0.648], [0.402, 5.973, 2.283], [4.857, 0.608, 6.173], [0.304, 1.457, 9.3], [8.087, 2.095, 0.668], [1.985, 5.426, 4.924], [5.039, 9.371, 3.732], [1.45, 9.2, 9.5], [1.94, 2.749, 6.91]], "Zn": [[8.061, 6.215, 8.546], [5.025, 3.976, 1.533], [4.161, 9.626, 0.089], [2.886, 9.732, 4.673], [1.951, 5.818, 8.723], [10.148, 5.355, 10.41], [7.2, 2.782, 7.91], [6.873, 6.666, 0.368], [2.918, 1.043, 6.802], [8.649, 3.156, 5.306], [1.413, 2.998, 8.904], [6.12, 5.18, 6.245], [8.208, 0.284, 4.881], [9.944, 4.617, 7.579], [3.564, 4.759, 3.945], [6.635, 5.345, 3.654], [5.237, 0.23, 8.224], [1.742, 0.232, 9.578], [1.76, 10.779, 1.889], [0.185, 9.979, 5.776], [3.885, 6.38, 0.252], [5.747, 2.192, 5.264], [8.885, 8.755, 10.764], [7.214, 0.529, 10.757], [3.667, 3.605, 6.763], [0.962, 6.969, 3.849], [1.082, 3.752, 5.335], [4.931, 4.623, 9.039], [10.699, 1.906, 3.309], [7.476, 8.082, 3.034], [2.976, 2.176, 3.486], [2.858, 9.032, 7.947], [7.477, 3.813, 10.765], [7.541, 2.413, 2.558]]}}, "structure_relaxed_by_dft": {"cubic_cell_side_angstrom": 10.847, "positions_angstrom": {"In": [[9.352, 4.981, 2.396], [1.293, 7.904, 0.45], [5.816, 7.953, 8.394], [5.069, 0.303, 2.66], [10.803, 8.118, 8.34], [8.791, 7.495, 5.674], [5.768, 9.538, 5.652], [10.046, 1.676, 0.123], [4.026, 1.861, 10.698], [3.173, 6.709, 6.047], [10.066, 9.633, 2.912], [4.281, 7.473, 2.956], [1.605, 4.38, 1.306], [8.412, 0.001, 8.028]], "O": [[0.385, 4.675, 8.904], [6.787, 1.192, 8.92], [5.326, 6.325, 9.866], [6.719, 1.084, 3.761], [4.934, 6.031, 4.632], [5.473, 3.477, 10.498], [9.165, 3.093, 3.358], [6.803, 4.147, 2.169], [10.531, 8.288, 4.635], [3.483, 8.086, 1.082], [2.031, 10.188, 6.371], [4.408, 8.268, 6.674], [2.494, 3.286, 10.548], [6.125, 6.989, 2.115], [8.91, 10.588, 10.081], [4.431, 9.363, 9.082], [2.677, 7.857, 4.253], [8.128, 1.502, 6.451], [4.004, 3.09, 4.853], [1.0, 8.952, 2.156], [5.53, 3.648, 7.403], [3.536, 5.309, 7.696], [7.542, 7.729, 9.687], [1.744, 7.379, 7.5], [9.625, 6.631, 7.39], [8.493, 9.045, 1.769], [10.115, 0.295, 4.434], [8.409, 5.46, 0.497], [4.317, 2.21, 2.019], [6.931, 6.728, 6.945], [6.859, 3.828, 5.061], [6.728, 9.689, 7.496], [8.211, 4.235, 8.742], [10.497, 3.729, 0.774], [3.575, 5.23, 2.016], [2.953, 0.245, 3.392], [1.347, 3.134, 3.308], [2.021, 6.068, 10.636], [7.697, 9.134, 4.757], [2.788, 0.195, 0.352], [8.335, 6.36, 3.856], [9.773, 9.508, 7.175], [10.769, 0.648, 1.791], [10.152, 4.044, 5.824], [3.461, 1.13, 8.714], [10.311, 7.405, 10.292], [5.526, 0.034, 0.65], [0.39, 5.962, 2.259], [4.841, 0.607, 6.146], [0.278, 1.452, 9.244], [8.06, 2.082, 0.665], [1.977, 5.415, 4.907], [5.03, 9.332, 3.709], [1.439, 9.178, 9.488], [1.928, 2.737, 6.879]], "Zn": [[8.047, 6.199, 8.542], [5.03, 3.979, 1.549], [4.13, 9.594, 0.09], [2.872, 9.697, 4.669], [1.95, 5.798, 8.702], [10.13, 5.331, 10.38], [7.196, 2.766, 7.876], [6.852, 6.658, 0.365], [2.912, 1.04, 6.774], [8.632, 3.138, 5.281], [1.425, 2.981, 8.874], [6.101, 5.17, 6.244], [8.192, 0.278, 4.872], [9.927, 4.603, 7.55], [3.556, 4.737, 3.938], [6.615, 5.347, 3.658], [5.223, 0.238, 8.2], [1.725, 0.239, 9.547], [1.749, 10.746, 1.884], [0.184, 9.955, 5.767], [3.872, 6.353, 0.23], [5.742, 2.193, 5.253], [8.872, 8.734, 10.742], [7.194, 0.503, 10.74], [3.66, 3.583, 6.753], [0.948, 6.961, 3.826], [1.084, 3.743, 5.312], [4.927, 4.605, 9.012], [10.68, 1.907, 3.291], [7.44, 8.074, 3.031], [2.969, 2.159, 3.485], [2.85, 9.012, 7.934], [7.465, 3.796, 10.729], [7.521, 2.396, 2.552]]}}, "run_times": ["melt and quench on the learned potential PET-MAD-S 1.6, 6 runs (103 atoms): 2,245 to 2,975 s each on 16 vCPUs (AMD EPYC, Intel Xeon).", "r²SCAN response to a field in our DFT code, 4 runs (103 atoms): 31 to 36 s each on one H100."]}